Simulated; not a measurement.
{"formula": "NbFeNiRh", "space_group": "Pmmm", "property": "Bader charges", "method": {"name": "r²SCAN, with Bader's analysis of the density", "program": "our DFT code", "known_error": "In our tests on over 100 crystals, our DFT code's and VASP's mean charges of an element differed by 0.01 e in the median, and by about 0.3 e at most, in perchlorates, where our DFT code's match a calculation with all the electrons."}, "notes": ["A Bader charge is not an oxidation state: in a salt it's usually smaller, and in an alloy it also counts how the atoms share the space.", "Our own script averages the atoms' charges, and gives any maximum of the density on a bond between two like atoms of a non-metal or metalloid to those atoms.", "Electrons between the atoms, as in an electride, count as an atom's unless the density has a maximum there.", "The remaining notes are on the crystal's structure and ground state.", "r²SCAN puts the magnetic metals Cr, Fe and Co too low in energy beside many of their compounds, so one that has been made can seem unstable, most of all where that element is among its competing phases.", "r²SCAN can give a metal moments that are too large, or that the real one lacks, and can choose the wrong order."], "structure": {"cell": {"a": 3.753, "b": 3.757, "c": 3.765}, "sites": [["Nb", "1a", 0, 0, 0], ["Fe", "1f", 0.5, 0.5, 0], ["Ni", "1g", 0, 0.5, 0.5], ["Rh", "1d", 0.5, 0, 0.5]], "relaxed_in": "r²SCAN", "starting_structure": "a calculated one from the Alexandria database"}, "values": {"mean_charges_e": {"Nb": 1.23, "Fe": 0.1, "Ni": -0.42, "Rh": -0.91}, "mean_basin_volumes_Å3": {"Nb": 12.6, "Fe": 11.6, "Ni": 12.4, "Rh": 16.5}}, "ground_state": {"method": "r²SCAN", "program": "our DFT code", "energy_above_hull_meV_per_atom": 42, "magnetic_order": "ferrimagnetic"}, "run_times": {"this_property": ["Our DFT code, r²SCAN single point with Bader charges (4 atoms, 4,056 k-points, spin-polarised): 52 s on 16 vCPUs (AMD EPYC)."]}}